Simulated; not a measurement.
{"formula": "K3Zn(NO3)Cl4", "space_group": "Pnma", "property": "lattice thermal conductivity", "of": {"temperature_K": 300}, "method": {"name": "the phonons' Boltzmann equation with three-phonon, four-phonon and isotope scattering, and wave-like tunnelling between branches, on forces from r²SCAN", "program": "The DFT code, phono3py 4.13 and FourPhonon 1.3, with our own scripts for the force constants", "known_error": "In our tests near 300 K, some in PBEsol, crystals that were too anharmonic for this method or had imaginary modes came out at 0.3 to 4 times the measured value."}, "notes": ["An element's sites are numbered in the order in which the structure lists them.", "Wavevectors q are in the reciprocal axes of the conventional cell.", "The remaining notes are on the crystal's structure and ground state.", "The gap in r²SCAN is typically 20 to 30% too narrow, by our tests."], "caution": "Some of these results are doubtful; see the notes after them.", "structure": {"cell": {"a": 9.248, "b": 9.672, "c": 12.004}, "sites": [["K", "4c", 0.0768, 0.25, 0.0393], ["K", "8d", 0.1252, 0.5057, 0.317], ["Zn", "4c", 0.178, 0.25, 0.5913], ["N", "4c", 0.342, 0.25, 0.2696], ["Cl", "4c", 0.124, 0.25, 0.7767], ["Cl", "4c", 0.4652, 0.25, 0.0022], ["Cl", "8d", 0.193, 0.5588, 0.0501], ["O", "4c", 0.2117, 0.25, 0.2401], ["O", "8d", 0.0947, 0.6376, 0.786]], "relaxed_in": "r²SCAN", "starting_structure": "a measured one from the Crystallography Open Database"}, "values": {"conductivity_W_per_m_K": null}, "ground_state": {"method": "r²SCAN", "program": "dft", "energy_above_hull_meV_per_atom": 0, "magnetic_order": "none"}, "notes_on_the_results": {"notes": ["The conductivity isn't settled, since the calculation gives its phonons a mean width of 20.7% of their frequencies, counting none as over 100%, which is too wide for the method, whose limit is 8%. That width may be the method's error, since the crystal has stiff bonds, with phonons up to 1435 cm⁻¹, and where such bonds swing, as in a molecular ion, this method can overstate four-phonon scattering. Without four-phonon scattering, whose calculated rates are unsure once they are so high, the mean width would be 6.9%. The fitted force constants give no imaginary phonon.", "The solution itself came to 0.45 W/(m K), as a mean over directions. That and the figures below may be far off, and count as no values. In our tests, crystals that were too anharmonic mostly came out at 0.4 to 0.9 times their measured conductivities, but CuI at 4 times. The force constants were fitted to the forces in 36 randomly displaced supercells, with Born charges found by perturbation theory with r²SCAN.", "By direction, the solution came to 0.47 W/(m K) along a, 0.52 along b and 0.36 along c.", "The heat capacity is 1.55 MJ/(m³ K). In displacements as large as classical thermal motion's, the cubic forces are 18% of the harmonic ones. The strongest bonds set that figure, which says little of a loosely held atom. Over all the modes, most of which carry little heat, the phonons' widths are on average 20.7% of their frequencies, and would be 6.9% without four-phonon scattering. Four-phonon collisions make 35% of the scattering of those that carry the heat.", "Half of the heat is carried by phonons below 27 cm⁻¹, and nine tenths below 70, in a spectrum that reaches 1435 and whose widest gap runs from 312 to 718. Half is carried by free paths of over 3.3 nm, in modes that hold 0.68% of the heat capacity. Half is carried by phonons that are faster than 1.6 km/s, and half by those that live longer than 1.7 ps. These medians follow whichever modes still carry the heat, so more scattering can raise them.", "By frequency, in steps of 20 cm⁻¹ from zero, the shares of the heat are 21, 57, 9, 4, 2, 1 and 2%, with 4% above 140. By branch, counted from the lowest at each wavevector, the first 6 carry 26, 24, 16, 4, 10 and 2%, and the other 138 together 18%.", "These are the 8 modes with the largest shares of the heat on this mesh of 75 wavevectors, each with its number of equivalent wavevectors, its frequency, speed and lifetime, and their joint share: branch 3 at q = (0, 1/5, 0), ×2, 25 cm⁻¹, 3.4 km/s, 5.1 ps, 7.1%; branch 3 at q = (1/5, 0, 0), ×2, 21 cm⁻¹, 2.8 km/s, 4.3 ps, 4.3%; branch 2 at q = (0, 0, 1/3), ×2, 17 cm⁻¹, 1.8 km/s, 7.4 ps, 4.3%; branch 2 at q = (0, 1/5, 1/3), ×4, 25 cm⁻¹, 2.3 km/s, 2.8 ps, 4.1%; branch 1 at q = (1/5, 1/5, 0), ×4, 16 cm⁻¹, 1.5 km/s, 6.7 ps, 3.4%; branch 1 at q = (1/5, 1/5, 1/3), ×8, 21 cm⁻¹, 1.5 km/s, 2.9 ps, 3.1%; branch 5 at q = (1/5, 0, 1/3), ×4, 39 cm⁻¹, 2.7 km/s, 1.5 ps, 2.9%; branch 1 at q = (0, 1/5, 0), ×2, 11 cm⁻¹, 1.5 km/s, 9.5 ps, 2.7%. The modes nearest Γ also stand for the longer waves that the mesh misses, so their shares, and those of the lowest frequencies, depend on the mesh. The four-phonon rates are sampled at random, so the lifetime and share of a mode that is scattered mostly that way can be far off.", "It would be 21% higher without four-phonon scattering, 1% higher with one isotope of each element, and the same by relaxation times. Tunnelling between modes gives 71% of it, or 0.32 W/(m K), which is left out of the shares of the heat above. Our own correction for the longest sound waves, which phono3py's mesh samples poorly, gives 6% of the conductivity. In grains of 100 nm, whose walls scatter every phonon, it is 0.44 W/(m K), or 98% as much. That includes 0.32 W/(m K) of tunnelling, which was calculated again with the walls' scattering added to the modes' widths. Of the heat in those grains, tunnelling aside, half is carried below 28 cm⁻¹ and nine tenths below 72, and the lowest three branches carry 64%. With tunnelling, the conductivity within such a grain is 0.47 W/(m K) along a, 0.51 along b and 0.35 along c. Tunnelling isn't calculated again for the mean values without four-phonon scattering and with one isotope of each element, but is held at 0.32 W/(m K).", "By the fitted force constants, the lowest optical mode at Γ is 32 cm⁻¹, moving the atoms mostly along b, with 33% of its kinetic energy on Cl (14% on Cl2 and 11% on Cl3), 32% on K (29% on K2), 18% on O (12% on O2) and 12% on Zn; and the lowest mode of the waves that double the cell, at q = (0, 0, 1/2), is 20 cm⁻¹, moving the atoms mostly along b, with 35% of its kinetic energy on Cl (16% on Cl3), 31% on K (22% on K2), 16% on Zn and 14% on O. Under 40 cm⁻¹ the fit can be off by tens of cm⁻¹, and can hide a weak instability. A mode can be low because its atoms are heavy, so these shares needn't show which atom is held most loosely.", "At 300 K its phonons are strongly damped. Heat then also shifts their frequencies, which is left out, and can change the value by a third or more. The widths and the four-phonon share may be too high, and the conductivity too low, since the crystal has stiff bonds, with phonons up to 1435 cm⁻¹, and where such bonds swing, as in a molecular ion, this method can overstate four-phonon scattering.", "A separate calculation of its harmonic spectrum, by frozen waves, found no imaginary mode at its own wavevectors."]}, "run_times": {"this_property": ["Drawing of randomly displaced supercells: 7 s on 4 vCPUs (AMD EPYC).", "r²SCAN single point, 40 runs: from 14 s (144 atoms, 1 k-point) to 2.3 min (240 atoms, 2 k-points) on 16 vCPUs (Intel Xeon), summing to 35 min.", "r²SCAN DFPT permittivity and Born charges with their ground state (48 atoms, 8 k-points, further k-points of its own for the field's response): 98 s on 16 vCPUs (Intel Xeon).", "phono3py and FourPhonon, phonon Boltzmann transport with three-phonon scattering and randomly sampled four-phonon processes, after a fit of force constants to given forces (48 atoms, 75 three-phonon q-points): 5.5 min on 16 vCPUs (AMD EPYC).", "Together these used 11 vCPU-hours."]}}